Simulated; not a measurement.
{"formula": "Rb2MnTeO6", "space_group": "P-31c", "property": "band gap", "method": {"name": "HSE06, without phonons or spin–orbit coupling, but for the values that name the coupling", "program": "dft", "known_error": "In our tests on 44 magnetic insulators of 3d metals, HSE06 missed the measured gap, mostly an edge of absorption, by 0.7 eV on average, and was usually too wide."}, "notes": ["Whether the gap is direct is judged in the zone of the magnetic cell, which is twice as large as the crystal's primitive cell and folds its bands.", "Excitations within a partly filled d shell can absorb light far below this gap.", "That is with the moments along c, and is only an estimate, since a magnet's band edges may be other states in the two methods.", "The remaining notes are on the crystal's structure and ground state.", "r²SCAN+U can choose the wrong magnetic order, or give one to a crystal that really has none."], "structure": {"cell": {"a": 5.243, "c": 12.907}, "sites": [["Rb", "4f", "1/3", "2/3", 0.5397], ["Mn", "2c", "1/3", "2/3", 0.25], ["Te", "2a", 0, 0, 0.25], ["O", "12i", 0.0665, 0.3354, 0.1654]], "relaxed_in": "r²SCAN+U (U = 1.7 eV on Mn)", "starting_structure": "a guess, made by putting other elements into another crystal's structure, and relaxing or resizing it with learned potentials"}, "values": {"band_gap_eV": 3.87, "gap_type": "indirect, but nearly direct", "least_direct_gap_eV": 3.89, "band_gap_with_spin_orbit_eV": 3.87, "sizes_of_the_largest_moments_within_atomic_spheres_μB": {"Mn": 2.7}}, "ground_state": {"method": "r²SCAN+U", "program": "dft", "energy_above_hull_meV_per_atom": 0, "band_gap_eV": 2.64, "band_gap_with_spin_orbit_eV": 2.64, "magnetic_order": "antiferromagnetic"}, "notes_on_the_results": {"notes": ["Spin–orbit coupling doesn't change the gap in r²SCAN+U on this structure, and so is taken not to change HSE06's."]}, "run_times": {"this_property": ["HSE06 single point with band energies (40 atoms, 18 k-points, bands at 8 k-points, spin-polarised): 1.8 min on 32 vCPUs (AMD EPYC)."]}}